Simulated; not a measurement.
{"formula": "Ag2AuAsSe4", "space_group": "I-4", "property": "electric field gradients and quadrupole couplings", "method": {"name": "r²SCAN+rVV10", "program": "dft", "known_error": "These runs use's own PAW data, which differ from the ground state's."}, "notes": ["The gradients are for atoms at rest. Vzz is the tensor's principal value of largest size. A coupling is the size of eQVzz/h, for the isotope's tabulated quadrupole moment Q (Stone, IAEA, INDC(NDS)-0833, 2021). A site's number counts its element's sites in the structure's order.", "Spin–orbit coupling is left out, which can move the gradients at and beside Au. In our tests it moved some heavy elements' by next to nothing, and Bi's in Bi₂Se₃ by over half.", "The remaining notes are on the crystal's structure and ground state.", "r²SCAN+rVV10 puts Cu's and Ag's filled d levels too high, so such a compound's gap is typically 0.6 to 1.1 eV too narrow, and can close."], "caution": "Some of these results are doubtful; see the notes after them.", "values": {"sites": {"Ag1": {"Vzz_1e21_V_per_m2": -1.68, "asymmetry": 0.0}, "Ag2": {"Vzz_1e21_V_per_m2": 8.76, "asymmetry": 0.0}, "Au": {"Vzz_1e21_V_per_m2": -3.52, "asymmetry": 0.0, "Vzz_axis": "along c", "isotope": "197Au", "quadrupole_coupling_size_MHz": 46.6, "highest_NQR_line_MHz": 23.3}, "As": {"Vzz_1e21_V_per_m2": 0.71, "asymmetry": 0.0, "isotope": "75As", "quadrupole_coupling_size_MHz": 5.37, "highest_NQR_line_MHz": 2.68}, "Se": {"Vzz_1e21_V_per_m2": 42.4, "asymmetry": 0.21}}}, "structure": {"cell": {"a": 5.964, "c": 11.465}, "sites": [["Ag", "2a", 0, 0, 0], ["Ag", "2c", 0, 0.5, 0.25], ["Au", "2b", 0, 0, 0.5], ["As", "2d", 0, 0.5, 0.75], ["Se", "8g", 0.2276, 0.2656, 0.6298]], "relaxed_in": "r²SCAN+rVV10", "starting_structure": "a calculated one from the Alexandria database"}, "ground_state": {"method": "r²SCAN+rVV10", "program": "dft", "energy_above_hull_meV_per_atom": 124, "magnetic_order": "none"}, "notes_on_the_results": {"notes": ["By Löwdin's projections in the DFT code, Au's d orbitals hold 9.73 electrons, and dxy + dx²−y² − (dxz + dyz)/2 − dz² is −0.01, with z along the axis of Vzz. These counts move charge from anions to cations, so they compare only between sites with like neighbours, and to about 0.03 electron. A positive imbalance makes Vzz more positive, but uneven p orbitals, which aren't counted, often outweigh it.", "The gradient at Au is less sure than the known error says. Those of linear gold(I) were 11 to 38% too small, and those of square-planar gold(III) up to 1.9 mm/s off, most of all where the measured one is near zero.", "At Ag1, Ag2, As and Se, a coarser mesh of k-points may change the gradient by up to a quarter, or by 0.04 × 10²¹ V/m² where it is small."]}, "run_times": {"this_property": ["r²SCAN+rVV10 single point with electric field gradients (8 atoms, 2,000 k-points): 5.5 min on 4 vCPUs (Intel Xeon).", "r²SCAN+rVV10 single point with electric field gradients on a coarser k-mesh as a check (8 atoms, 972 k-points): 2.6 min on 4 vCPUs (Intel Xeon).", "r²SCAN+rVV10 single point (8 atoms, 432 k-points): 58 s on 4 vCPUs (AMD EPYC).", "Together these used 36 vCPU-minutes."]}}